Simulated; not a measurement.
{"formula": "Ca5MgGa4", "space_group": "P4/mmm", "property": "Bader charges", "method": {"name": "r²SCAN, with Bader's analysis of the density", "program": "our DFT code", "known_error": "In our tests on over 100 crystals, our DFT code's and VASP's mean charges of an element differed by 0.01 e in the median, and by about 0.3 e at most, in perchlorates, where our DFT code's match a calculation with all the electrons."}, "notes": ["Sites are numbered by element in the order of the structure's list, and are given only where an element's atoms differ by 0.05 e or more.", "A Bader charge is not an oxidation state: in a salt it's usually smaller, and in an alloy it also counts how the atoms share the space.", "Our own script averages the atoms' charges, and gives any maximum of the density on a bond between two like atoms of a non-metal or metalloid to those atoms.", "Electrons between the atoms, as in an electride, count as an atom's unless the density has a maximum there."], "structure": {"cell": {"a": 3.668, "c": 19.007}, "sites": [["Ca", "1a", 0, 0, 0], ["Ca", "2g", 0, 0, 0.1909], ["Ca", "2g", 0, 0, 0.3801], ["Mg", "1d", 0.5, 0.5, 0.5], ["Ga", "2h", 0.5, 0.5, 0.0948], ["Ga", "2h", 0.5, 0.5, 0.2881]], "relaxed_in": "r²SCAN", "starting_structure": "a calculated one from the Alexandria database"}, "values": {"mean_charges_e": {"Ca": 1.28, "Mg": -0.8, "Ga": -1.4}, "charges_of_unlike_sites_e": {"Ca1": 1.3, "Ca2": 1.31, "Ca3": 1.25, "Ga1": -1.3, "Ga2": -1.5}, "mean_basin_volumes_Å3": {"Ca": 15.5, "Mg": 38.3, "Ga": 35.0}}, "ground_state": {"method": "r²SCAN", "program": "our DFT code", "energy_above_hull_meV_per_atom": 59, "magnetic_order": "none"}, "run_times": {"this_property": ["Our DFT code, r²SCAN single point with Bader charges (10 atoms, 392 k-points): 41 s on 4 vCPUs (Intel Xeon)."]}}